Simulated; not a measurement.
{"material": "Fm-3m YSb(100) on P2₁/c Co₂Al₉(001)", "family": "joints between two conductors", "design": {"substrate": "Co2Al9", "film": "YSb", "fit": 1}, "method": "One abrupt interface between two stoichiometric slabs in vacuum, at 0 K, with the film strained to the substrate. Indices are on the axes of each space group's standard setting. Each crystal was relaxed beforehand in r²SCAN+rVV10 in VASP. The learned potential PET-MAD ranked its faces and endings, and with D3 chose the arrangement, and but for magnetic metals and some other magnets set the film's thinning and inner displacements and each slab's far face, which DFT holds as they are. r²SCAN+rVV10 in our DFT code (PAW, 480 eV, dipole correction) relaxed up to 6 Å on each side of the interface, and the same atoms of each slab alone, for up to three pairs of endings. The values are those of the pair with the highest work of separation less the cost of its two cuts, which is the potential's less what the bare slabs gain in DFT.", "check_against_measurements": {"summary": "The works were compared with published values for 30 pairs. The 6 pairs of solid elements, whose values rest on estimated surface energies, were 0.27 J/m² off (root mean square), but the 24 of a metal on a carbide, nitride or boride, mostly measured as liquid drops and then raised by 28% (the median by which the solid metals' calculated surface energies exceed their liquids' measured surface tensions), were 1.3 J/m² too high on average, and their differences hardly beat predicting none (1.15 against 1.26 J/m²). The work functions of 41 faces, nearly all of elements, were 0.31 eV off, and 0.11 eV too low on average. Works between other compounds, and the distance, are unchecked. About a fifth of the library was added after this comparison: most of its magnets, ordered alloys and semimetals, every crystal of over 24 atoms, and those with Pr, Nd or a noble gas.", "properties": {"work of separation": {"bar": "missed, with an error in a change of 1.18 J/m², against a bar of 0.45 and 1.44 for predicting no change", "least_change_taken_as_resolved": "1.45 J/m²"}, "contact potential": {"bar": "missed, with an error in a change of 0.41 eV, against a bar of 0.30 and 0.82 for predicting no change", "least_change_taken_as_resolved": "0.45 eV"}}}, "warnings": ["Nothing tests how far the two crystals would react in time, or whether this interface could be grown. Other faces, endings or oxygen contents can give very different values."], "caution": "Some of these results are doubtful; see the notes after them.", "substrate": {"formula": "Co2Al9", "space_group": "P2_1/c", "lattice_lengths_A": [6.127, 6.216, 8.448], "face": "(001)", "cells_in_the_ending": 1, "outer_planes_before_relaxing": "Co, Al₂ at 0.5 Å, Al₂ at 0.9 Å, Co at 1.4 Å", "on_the_relaxed_bare_face": "each element's outermost atom lies at a depth of 0.0 Å for Co and 0.1 Å for Al", "bare_work_function_eV": 4.41}, "film": {"formula": "YSb", "space_group": "Fm-3m", "lattice_lengths_A": [6.192, 6.192, 6.192], "face": "(100)", "cells_in_the_ending": 1, "outer_planes_before_relaxing": "YSb, YSb at 3.1 Å", "on_the_relaxed_bare_face": "each element's outermost atom lies at a depth of 0.0 Å for Sb and 0.2 Å for Y", "note": "The lattice lengths are the unstrained crystal's, and the bare levels the strained film's.", "bare_work_function_eV": 4.08}, "fit": "2 cells of YSb(100) on 1 of Co₂Al₉(001), with [010] along [100], in 38.1 Å² and 49 atoms; the film is strained by +0.4% and −1.1% in the plane and +0.3% along its normal", "values": {"work_of_separation_J_per_m2": 1.53, "shortest_distance_across_A": 2.61, "contact_potential_eV": -0.33}, "standard_errors": {}, "definitions": {"work_of_separation_J_per_m2": "The energy to part the interface into two relaxed slabs, with the film still strained.", "shortest_distance_across_A": "The shortest distance between an atom of the substrate and one of the film.", "contact_potential_eV": "The film's work function less the substrate's, on the bare faces that join."}, "search": ["the learned potential PET-MAD, with D3's dispersion, relaxed 32 placings of 2 pairs of endings, and has a work of separation of 1.67 J/m² for this one", "Co₂Al₉ ends, before relaxing and in one cell of its face, in Co, Al₂ at 0.5 Å, Al₂ at 0.9 Å, Co at 1.4 Å", "YSb ends, before relaxing and in one cell of its face, in YSb, YSb at 3.1 Å"], "other_endings": ["in the same DFT with Co₂Al₉ ending in Al, Al₃ at 0.4 Å, Al at 0.7 Å, Co at 1.8 Å, which ranks 0.11 J/m² behind: contact potential −0.05 eV and work of separation 1.42 J/m², with a bare work function of 4.13 eV for Co₂Al₉ and Sb–Al nearest across (its joined cell's furthest atom, of Al, moved 0.51 Å)"], "bonding": "shortest distance across 2.61 Å (Sb–Co, the film's atom first); contacts within 1.17 times their covalent radii and 0.7 Å of both atoms' shortest: Sb–Co 2.6 per nm² at 2.61 Å, Y–Co 2.6 per nm² at 2.86 Å, Sb–Al 7.9 per nm² at 2.92–3.02 Å, Y–Al 10.5 per nm² at 3.10–3.32 Å", "structure": {"cell_A": [[6.127, 0.0, 0.0], [0.0, 6.216, 0.0], [0.0, 0.0, 36.0]], "symbols": "Al Al Al Al Al Co Al Al Al Al Co Al Al Al Al Al Co Al Al Al Al Co Al Al Al Al Al Co Al Al Al Al Co Y Sb Y Sb Y Sb Y Sb Y Sb Y Sb Y Sb Y Sb", "substrate_atoms": 33, "positions_from_the_learned_potential_A": [[6.04, 0.47, 6.55], [2.48, 1.77, 6.66], [4.76, 3.06, 6.63], [1.15, 4.34, 6.73], [3.62, 5.47, 7.11], [0.54, 2.36, 7.95], [4.54, 1.36, 8.68], [1.47, 0.22, 8.72], [2.64, 3.35, 8.88], [5.65, 4.42, 8.9], [3.58, 5.49, 9.53], [0.48, 2.41, 10.48], [2.95, 1.21, 10.89], [5.35, 6.21, 10.89], [1.63, 4.99, 10.94], [4.08, 3.81, 11.23], [0.98, 0.73, 12.28], [5.0, 1.8, 12.8], [1.88, 2.89, 12.84], [3.08, 5.98, 13.13], [6.09, 4.92, 13.17], [3.99, 3.83, 13.7], [0.92, 0.7, 14.67], [3.33, 1.99, 15.06], [5.76, 3.06, 15.07], [1.97, 4.36, 15.12], [4.5, 5.51, 15.44], [1.36, 2.4, 16.45], [5.71, 1.05, 17.1], [2.45, 0.31, 16.92], [2.95, 3.7, 17.62], [0.16, 4.19, 17.58], [4.4, 5.52, 17.87], [4.51, 0.86, 29.19], [4.51, 3.97, 29.45], [4.51, 3.96, 26.29], [4.51, 0.86, 26.2], [4.52, 0.85, 23.09], [4.51, 3.97, 23.26], [4.52, 4.07, 20.27], [4.49, 0.95, 19.88], [1.45, 3.96, 29.19], [1.45, 0.86, 29.45], [1.45, 0.86, 26.29], [1.45, 3.97, 26.2], [1.45, 3.99, 23.19], [1.46, 0.87, 23.07], [1.43, 0.76, 19.8], [1.45, 3.86, 20.15]], "relaxed_positions_A": [[6.04, 0.47, 6.55], [2.48, 1.77, 6.66], [4.76, 3.06, 6.63], [1.15, 4.34, 6.73], [3.62, 5.47, 7.11], [0.54, 2.36, 7.95], [4.54, 1.36, 8.68], [1.47, 0.22, 8.72], [2.64, 3.35, 8.88], [5.65, 4.42, 8.9], [3.58, 5.49, 9.53], [0.48, 2.41, 10.48], [2.95, 1.21, 10.89], [5.35, 6.21, 10.89], [1.63, 4.99, 10.94], [4.08, 3.81, 11.23], [0.98, 0.73, 12.28], [4.99, 1.77, 12.83], [1.88, 2.89, 12.86], [3.08, 5.98, 13.15], [6.09, 4.92, 13.16], [4.01, 3.83, 13.72], [0.95, 0.68, 14.69], [3.32, 1.98, 15.06], [5.82, 3.06, 15.03], [2.01, 4.35, 15.15], [4.52, 5.53, 15.45], [1.36, 2.4, 16.49], [5.79, 0.98, 17.17], [2.48, 0.36, 17.0], [2.91, 3.7, 17.69], [0.07, 4.07, 17.62], [4.39, 5.49, 17.86], [4.51, 0.86, 29.27], [4.51, 3.97, 29.53], [4.51, 3.97, 26.36], [4.51, 0.86, 26.28], [4.51, 0.84, 23.17], [4.51, 3.96, 23.31], [4.5, 4.05, 20.33], [4.49, 0.92, 19.89], [1.44, 3.97, 29.27], [1.44, 0.86, 29.53], [1.44, 0.86, 26.36], [1.44, 3.97, 26.28], [1.45, 3.97, 23.24], [1.45, 0.86, 23.18], [1.43, 0.89, 19.97], [1.42, 3.99, 20.2]], "largest_force_eV_per_A": 0.028}, "notes_on_the_results": {"warnings": ["YSb has few states at its Fermi level, which its faces, strain or doping can therefore move, and it's calculated without spin–orbit coupling."]}, "run_times": ["structure search with the learned potential PET-MAD and D3 (49 atoms): 134 s on 16 vCPUs (AMD EPYC).", "r²SCAN+rVV10 relaxation of a slab in our DFT code, 5 runs (16 to 49 atoms): 26 to 129 s each on 16 vCPUs (AMD EPYC, Intel Xeon).", "r²SCAN+rVV10 single point of a slab in our DFT code, 5 runs (16 to 49 atoms): 37 to 132 s each on 16 vCPUs (AMD EPYC, Intel Xeon)."]}